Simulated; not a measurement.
{"series": "Sc through openings in monolayer h-BN", "what_changes": "the opening", "about": "These values are gathered from the members' own records, and the series may have further members that aren't given here. A pair of members is compared in the methods that have both. The methods disagree on it if two put it in opposite orders, each by more than any stated margin, and it's otherwise too close to tell if one is within that margin. Signs are counted likewise. A percentage is null where the mean size is within the margin. Agreement between methods doesn't show that they're right.", "quantities": [{"quantity": "the barrier for one neutral atom to pass through, from where it lands on the upper face (0 where it falls into the opening; a low one can hide a deep trap, as it leaves out the energy to get away), in eV"}, {"quantity": "the atom's binding energy in the deepest minimum that was found at the opening with the sheet's atoms in their places, from the free atom (positive where it binds), in eV", "methods_and_checks": ["Plane-wave PAW DFT in our DFT code, on a neutral, free-standing sheet. r²SCAN+rVV10 (in TaS₂ and NbS₂, rev-vdW-DF2) relaxed the minima and paths, which the learned potential PET-MAD-S 1.6 proposed, and the other functionals are single points at its structures. The barriers are unchecked, as we found no measured one for a metal's passage through a known opening. Against related measurements, mostly on supported sheets or bulk crystals, r²SCAN+rVV10 missed two of our marks. Taking a top under the free atom's energy plus 0.3 eV as passable, it gave 4 of 5 reported outcomes (3 of them inferred with DFT's help), but not the only one that was blocked, Au at bilayer silica. For K on graphene it gave a binding 46% (0.46 eV) stronger, and a height just over 7% lower, than those on graphite, against marks of 25% and 7%. It met our marks on 6 bond lengths in graphene's holes (1.2% off on average; 4 are EXAFS fits of N-doped carbon powders) and on adatoms' sites and magnetism (5 of 6 right, but not Co's site). The search can miss a lower path or minimum. A second one, with other random starts and twice the effort, moved 5 of 58 random cases' barriers by over 0.1 eV: one down by 0.4 eV (53%), and four up by 8 to 14%. Another learned potential led DFT to a barrier over 0.1 eV lower in 2 of 27 (by 4 to 5%), and to such a deeper minimum in 1 of 28 (by 7% of its binding). Cells about twice as large moved 10 barriers by 0.05 eV on average (1.5% of their mean, but 45% of the smallest), and their binding energies by up to 7%, though the cases that depend most on the k-mesh weren't among them. In 4 cases VASP, on the same structures, differed by up to 0.02 eV in the barrier (at most 8%) and up to 0.13 eV in the binding energy (29% of that one)."], "members": [{"member": "a 21.8° tilt boundary of pentagons and heptagons, with B–B bonds", "r²SCAN+rVV10": 1.6, "HSE06+rVV10": 1.34, "rev-vdW-DF2": 1.67, "RPBE": 0.96}, {"member": "a 21.8° tilt boundary of pentagons and heptagons, with N–N bonds", "r²SCAN+rVV10": 3.68, "HSE06+rVV10": 3.13, "rev-vdW-DF2": 3.63, "RPBE": 3.34}, {"member": "a Stone–Wales defect", "note": "In its deepest minimum the guest has opened a bond of the sheet, and pushed one N 2.3 Å from its site. That minimum still counts, as each atom keeps at least half of its bonds. With the guest taken out of its deepest minimum, the rotated bond turned back, which gains 7.2 eV. It hadn't while the guest was there.", "r²SCAN+rVV10": 5.0, "HSE06+rVV10": 4.42, "rev-vdW-DF2": 4.57, "RPBE": 4.01}, {"member": "no defect", "r²SCAN+rVV10": 0.65, "HSE06+rVV10": 0.29, "rev-vdW-DF2": 0.53, "RPBE": -0.06}, {"member": "a single B vacancy", "r²SCAN+rVV10": 11.73, "HSE06+rVV10": 11.75, "rev-vdW-DF2": 11.74, "RPBE": 11.04}, {"member": "a single B vacancy whose 3 rim atoms are replaced by O", "note": "In its deepest minimum the guest has opened a bond of the sheet, and pushed one O 2.4 Å from its site. That minimum still counts, as each atom keeps at least half of its bonds.", "r²SCAN+rVV10": 1.43, "HSE06+rVV10": 1.01, "rev-vdW-DF2": 1.47, "RPBE": 0.98}, {"member": "a single N vacancy", "note": "In r²SCAN+rVV10 a minimum with an atom of the sheet out of its place lies 1.33 eV deeper.", "r²SCAN+rVV10": 2.38, "HSE06+rVV10": 2.19, "rev-vdW-DF2": 2.35, "RPBE": 1.82}, {"member": "a divacancy", "r²SCAN+rVV10": 8.56, "HSE06+rVV10": 8.43, "rev-vdW-DF2": 8.35, "RPBE": 7.7}, {"member": "a four-atom hole (one B and its three neighbours)", "r²SCAN+rVV10": 2.99, "HSE06+rVV10": 2.5, "rev-vdW-DF2": 2.88, "RPBE": 2.27}, {"member": "a four-atom hole (one N and its three neighbours)", "r²SCAN+rVV10": 12.19, "HSE06+rVV10": 11.57, "rev-vdW-DF2": 10.97, "RPBE": 10.03}, {"member": "a four-atom hole (one N and its three neighbours) whose 6 rim atoms are replaced by O", "r²SCAN+rVV10": 1.59, "HSE06+rVV10": 1.14, "rev-vdW-DF2": 1.65, "RPBE": 0.94}, {"member": "a four-atom hole (one N and its three neighbours) whose 6 rim atoms each carry one H", "note": "In r²SCAN+rVV10 a minimum with an atom of the sheet out of its place lies 2.21 eV deeper.", "r²SCAN+rVV10": 0.6, "HSE06+rVV10": 0.37, "rev-vdW-DF2": 0.59, "RPBE": -0.07}, {"member": "a six-atom hole (one ring)", "r²SCAN+rVV10": 7.32, "HSE06+rVV10": 7.06, "rev-vdW-DF2": 7.13, "RPBE": 6.7}, {"member": "a six-atom hole (one ring) whose 6 rim atoms each carry one H", "r²SCAN+rVV10": 0.82, "HSE06+rVV10": 0.52, "rev-vdW-DF2": 0.78, "RPBE": 0.22}], "agreement": {"margin": 0.1, "all methods": {"on_each_member's_sign": {"agree": 12, "disagree": 0, "too_close_to_tell": 2}, "on_each_pair's_order": {"agree": 86, "disagree": 1, "too_close_to_tell": 4}}, "HSE06+rVV10 against r²SCAN+rVV10": {"on_each_member's_sign": {"agree": 14, "disagree": 0}, "on_each_pair's_order": {"agree": 88, "disagree": 1, "too_close_to_tell": 2}, "mean_difference": -0.344, "mean_absolute_difference_as_percent_of_the_mean_size": 8.0, "mean_absolute_difference_in_changes_between_members_as_percent_of_their_mean_size": 4.9}, "rev-vdW-DF2 against r²SCAN+rVV10": {"on_each_member's_sign": {"agree": 14, "disagree": 0}, "on_each_pair's_order": {"agree": 88, "disagree": 1, "too_close_to_tell": 2}, "mean_difference": -0.159, "mean_absolute_difference_as_percent_of_the_mean_size": 4.3, "mean_absolute_difference_in_changes_between_members_as_percent_of_their_mean_size": 6.5}, "RPBE against r²SCAN+rVV10": {"on_each_member's_sign": {"agree": 12, "disagree": 0, "too_close_to_tell": 2}, "on_each_pair's_order": {"agree": 86, "disagree": 1, "too_close_to_tell": 4}, "mean_difference": -0.761, "mean_absolute_difference_as_percent_of_the_mean_size": 17.6, "mean_absolute_difference_in_changes_between_members_as_percent_of_their_mean_size": 8.3}}}]}